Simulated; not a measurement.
{"formula": "TiRhPdCu", "space_group": "Pmmm", "property": "orbital make-up of the electronic states", "method": {"name": "r²SCAN, with Löwdin's projections of the states", "program": "our DFT code", "known_error": "In our tests on 61 crystals, our DFT code and VASP agreed within 0.05 eV on a centre and 1 point on a share nine times in ten, but another choice of orbitals often changes a share by 10 to 60% of itself, and typically moves a centre by 0.1 eV, or by 0.3 for an early metal's d and 0.7 for a metal's p."}, "notes": ["Our DFT code projects the states on free atoms' orbitals, made orthogonal by Löwdin's method, and our own script averages over energy, so counts and shares are approximate.", "A shell's centre is the mean energy of the middle 80% of its filled states, over all its element's atoms, and its marks are the means around their 10% and 90% points. Its count includes its share of the bonds, so a formally empty shell has one too.", "Energies are from the Fermi level, and states are counted down to −12 eV, or −17 for Ti 3d. A shell may have gaps between its marks, so its centre is a mean and needn't be a level. Weight in a distant band can pull a mark far out, and the centre too.", "Densities of states are of both spins, and are converged to about 5%, except beside narrow peaks and in dips. Those at the Fermi level are averaged over about 0.1 eV, so beside a steep edge they take in its tail.", "The rest of the states lies in shells that aren't named, such as most elements' outer s, or in no orbital, as between the atoms. Most metals' empty p shells aren't projected on, so their neighbours' counts and shares take in part of that weight."], "values": {"filled_shells": {"Ti 3d": {"electrons_per_atom": 2.8, "centre_eV": -3.15, "lower_mark_eV": -5.5, "upper_mark_eV": -0.9}, "Rh 4d": {"electrons_per_atom": 8.4, "centre_eV": -3.19, "lower_mark_eV": -5.3, "upper_mark_eV": -1.4}, "Pd 4d": {"electrons_per_atom": 9.3, "centre_eV": -4.1, "lower_mark_eV": -5.6, "upper_mark_eV": -1.9}, "Cu 3d": {"electrons_per_atom": 9.7, "centre_eV": -3.25, "lower_mark_eV": -4.9, "upper_mark_eV": -1.9}}, "states_at_the_fermi_level_per_eV_per_atom": 0.19, "mean_states_per_eV_per_atom_in_ranges_from_the_fermi_level": {"−1.5 to 0 eV": 0.55, "−0.3 to 0 eV": 0.12, "0 to 0.3 eV": 0.39, "0 to 1.5 eV": 1.27}, "shares_at_the_fermi_level_percent": {"Ti 3d": 59, "Rh 4d": 10, "Pd 4d": 7, "Cu 3d": 7, "the rest": 18}, "states_at_the_fermi_level_per_eV_per_atom_of_its_element": {"Ti 3d": 0.46, "Rh 4d": 0.075, "Pd 4d": 0.052, "Cu 3d": 0.051}}, "structure": {"cell": {"a": 3.496, "b": 3.842, "c": 4.078}, "sites": [["Ti", "1a", 0, 0, 0], ["Rh", "1f", 0.5, 0.5, 0], ["Pd", "1d", 0.5, 0, 0.5], ["Cu", "1g", 0, 0.5, 0.5]], "relaxed_in": "r²SCAN", "starting_structure": "a calculated one from the Alexandria database"}, "ground_state": {"method": "r²SCAN", "program": "our DFT code", "energy_above_hull_meV_per_atom": 1, "magnetic_order": "none"}, "notes_on_the_results": {"notes": ["Within 1.5 eV of the Fermi level the density of states, per eV and atom and averaged over about 0.1 eV, is highest (1.95) at +0.95 eV. It stays above half of that from +0.33 to +1.33 eV. Within 1.5 eV of the Fermi level it is lowest (0.099) at −0.25 eV."]}, "run_times": {"this_property": ["Our DFT code, r²SCAN single point with density of states (4 atoms, 810 k-points, 5,168-point k-mesh for the density of states): 45 s on 4 vCPUs (AMD EPYC)."]}}